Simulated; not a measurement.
{"material": "amorphous Zr₆₂Si₃₈", "nominal_atomic_percent": {"Si": 38.0, "Zr": 62.0}, "how_its_cells_were_made": "The learned potential PET-MAD-S 1.6 cooled 6 melts of about 100 atoms (starting temperature 2500 to 2800 K) at 28 to 31 K/ps, with its pressure corrected to DFT's, to 45% of their starting temperature, and then to 300 K in a few ps. VASP, in r²SCAN at one k-point, without spin, then relaxed each glass's atoms and volume at 0 K. So fast a quench leaves more disorder than a real glass has, and the composition may really crystallise or unmix.", "cell": "Number 1 of 6. One cell's values scatter about the glass's.", "atoms_in_the_cell": {"Si": 38, "Zr": 62}, "structure": {"method": "A learned potential's quench, relaxed in r²SCAN by VASP.", "cubic_cell_side_angstrom": 12.52, "positions_angstrom": {"Si": [[1.0, 7.97, 10.6], [9.8, 11.53, 9.47], [0.76, 12.3, 0.93], [8.58, 4.88, 5.11], [11.14, 3.82, 7.8], [4.87, 6.26, 10.3], [1.54, 8.42, 1.88], [4.65, 10.81, 11.95], [11.77, 9.81, 9.85], [11.22, 5.04, 0.21], [2.42, 5.66, 4.14], [6.95, 11.49, 11.19], [8.42, 7.77, 9.69], [2.56, 3.11, 0.32], [3.77, 1.78, 4.76], [4.69, 9.45, 9.66], [2.43, 4.58, 9.13], [3.44, 5.3, 0.27], [12.27, 5.47, 9.03], [10.31, 8.6, 3.49], [3.98, 11.17, 4.31], [10.92, 7.23, 5.84], [2.88, 12.0, 7.59], [0.21, 2.21, 6.76], [7.18, 9.99, 6.23], [0.28, 0.78, 3.05], [11.4, 2.84, 2.85], [6.66, 3.0, 2.2], [3.53, 4.12, 5.54], [1.67, 9.96, 6.93], [7.04, 5.51, 6.73], [8.02, 0.87, 1.89], [5.66, 2.4, 8.12], [5.33, 9.04, 1.2], [7.65, 0.91, 5.26], [10.02, 10.09, 1.55], [1.93, 0.51, 9.46], [7.51, 3.07, 11.36]], "Zr": [[9.07, 0.67, 11.8], [2.09, 10.33, 9.78], [7.23, 10.4, 8.83], [7.99, 8.19, 1.94], [12.47, 10.49, 2.95], [10.2, 3.78, 10.44], [9.06, 11.98, 6.92], [5.87, 1.2, 0.11], [0.95, 4.8, 1.96], [11.19, 4.31, 5.21], [1.09, 5.3, 11.42], [11.47, 7.65, 1.08], [12.09, 12.39, 10.92], [2.99, 7.42, 8.59], [0.09, 8.02, 7.91], [9.24, 3.23, 0.96], [0.19, 7.13, 3.89], [2.78, 1.16, 2.29], [1.29, 2.95, 4.37], [6.49, 8.33, 11.42], [9.57, 6.03, 7.77], [4.41, 9.85, 6.95], [12.4, 11.83, 7.86], [12.43, 2.4, 0.23], [4.8, 6.56, 5.29], [7.27, 5.17, 9.68], [8.46, 2.97, 7.11], [8.25, 7.67, 5.13], [3.18, 10.61, 1.77], [3.96, 7.07, 2.33], [9.37, 9.75, 11.48], [4.15, 3.92, 2.74], [8.73, 11.08, 3.93], [2.81, 0.49, 11.93], [8.8, 6.24, 12.3], [10.52, 1.41, 8.56], [1.75, 12.27, 5.16], [3.34, 8.05, 11.92], [7.53, 1.1, 9.46], [11.73, 9.94, 5.52], [5.73, 0.55, 3.3], [10.03, 5.76, 2.82], [4.41, 3.29, 10.59], [6.11, 5.09, 0.16], [6.25, 7.67, 8.04], [10.58, 0.23, 1.63], [8.86, 2.6, 3.8], [1.23, 5.13, 6.75], [6.9, 5.57, 3.1], [2.48, 8.78, 4.65], [5.81, 9.32, 3.89], [2.96, 2.21, 7.45], [4.68, 4.92, 7.84], [9.84, 9.16, 7.84], [7.26, 10.97, 1.21], [11.1, 0.79, 5.09], [4.73, 12.42, 9.52], [5.46, 0.06, 6.4], [0.52, 2.74, 9.48], [6.08, 3.24, 5.3], [0.13, 9.91, 12.45], [10.94, 7.19, 10.53]]}}, "density": {"method": "The volume that VASP's r²SCAN gave after the learned potential's quench.", "known_error": "Against 31 measured amorphous metals it was 3% high on average, and its root-mean-square error in a change was 9%.", "g_per_cm3": 5.69}, "resistivity": {"method": "Calculated by the Kubo–Greenwood formula, in r²SCAN without spin, by our plane-wave PAW DFT code, at 500 eV on a shifted 3×3×3 mesh. The formula's delta function is broadened to a half-width of 0.1 eV at 1/e of its height. The conductivity is averaged over the axes. The structure is VASP's relaxed one, with no thermal motion, so the temperature enters only by the Fermi function. Spin–orbit coupling, localisation beyond the cell, and a real sample's impurities, voids and surfaces are left out.", "known_error": "It narrowly missed our bar on 93 measured amorphous metals with under 40% of Mn, Fe and Co. It was about 10% low on average, and the root-mean-square error of the logarithm was 26% (32% among films), against 53% for one constant. By a split made afterwards, the 71 that are based on transition metals give 21% against 28%, with 83% of clearly different pairs in the right order, where our bar is 85%. All ten that measure over 300 µΩ cm came out at 0.4 to 0.7 of that. Only one of the 93 held nitrogen, and none was a boride or phosphide of an early transition metal.", "cautions": ["Some of these results are doubtful; see the notes after them."], "at_300_k_microohm_cm": 223.0, "at_other_broadenings_microohm_cm": {"0.05 eV": 235.0, "0.2 eV": 211.0, "0.4 eV": 198.0}, "notes_on_the_results": {"cautions": ["In this cell, the program found no broadening at which the conductivity is level at 300 K.", "The ten checked alloys that were calculated at over 200 µΩ cm came out at 0.5 to 1.4 of their measured values, and mostly too low."]}}, "density_of_states": {"method": "Our sums over the same levels, in r²SCAN without spin, by our plane-wave PAW DFT code, each broadened by exp(−x²/s²) with s = 0.15 eV, and counting both spins.", "known_error": "It wasn't checked against measurements. A measured Sommerfeld coefficient is larger than the bare one, by the electrons' coupling to vibrations and spins.", "at_the_fermi_level_per_ev_and_atom": 0.65}, "run_times": ["r²SCAN ground state and Kubo–Greenwood sums in our DFT code (100 atoms): 186 s on 16 vCPUs (AMD EPYC)."]}